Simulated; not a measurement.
{"formula": "FeScF6", "space_group": "R-3", "property": "phonon spectrum", "method": {"name": "harmonic phonons by finite displacements in r²SCAN+U", "program": "The DFT code for the forces and phonopy 4.13 for the interpolation, with our own scripts for the force constants and sums", "known_error": "In our tests of r²SCAN on magnetic insulators, mostly with a U, the highest optical frequency at Γ, without any longitudinal shift, was typically 1% from the measured one and at worst 35% (17 crystals), and the entropy, which lacks the spins' part, up to 22% too low (4)."}, "notes": ["The force constants are from frozen waves at 4 distinct wavevectors, on a superlattice that is at least 10 Å across.", "The LO–TO splitting is from Born charges and ε∞ found by perturbation theory with PBEsol+U, on the crystal as relaxed in PBEsol+U, with a U of 3.5 eV on Fe, so the longitudinal modes and the highest frequency are less sure than the rest.", "The optical frequencies at Γ are without the shift of the longitudinal modes.", "The sums over the modes are given whether or not the crystal survives to each temperature, and leave out anharmonicity, thermal expansion and the spins' part.", "An instability between the calculated wavevectors could be missed, as could a weak one to a uniform strain.", "The Debye temperature is that of a Debye spectrum with the same mean frequency, and can lie far from the usual one, which rests on the sound waves.", "The dispersion's lines are in the reciprocal axes of the conventional cell, and run from Γ up to the wave that doubles the primitive cell. A point with * is interpolated, which is least sure for the lowest branches, and can make a real mode imaginary. At ζ = 0 the longitudinal modes have their shift for that direction.", "Wavevectors q are in the reciprocal axes of the conventional cell.", "The remaining notes are on the crystal's structure and ground state.", "In our tests on five chlorides and bromides, the gap in r²SCAN with a U was up to 1.5 eV too narrow. We have tested no fluoride, whose gap may be several eV too narrow.", "r²SCAN+U can choose the wrong magnetic order, or give one to a crystal that really has none."], "structure": {"cell": {"a": 5.321, "c": 13.724}, "sites": [["Fe", "3a", 0, 0, 0], ["Sc", "3b", 0, 0, 0.5], ["F", "18f", 0.0076, 0.4121, 0.7483]], "relaxed_in": "r²SCAN+U (U = 2.5 eV on Fe)", "starting_structure": "a calculated one, made by putting other elements into a structure from the Materials Project or the Crystallography Open Database and relaxing it with the learned potential PET-OMat"}, "values": {"has_imaginary_modes": false, "highest_frequency_cm-1": 677, "optical_frequencies_at_gamma_cm-1": [92, 92, 153, 153, 170, 173, 202, 205, 205, 259, 279, 279, 384, 384, 391, 441, 441, 473, 478, 478, 637], "highest_longitudinal_frequency_at_gamma_cm-1": 677, "frequencies_at_zone_boundary_cm-1": {"q = (0, 1/2, 1)": [65, 66, 107, 110, 148, 151, 161, 173, 183, 188, 210, 214, 214, 228, 282, 408, 411, 442, 453, 470, 472, 475, 570, 613], "q = (1/2, 0, 1/2)": [83, 96, 106, 121, 123, 144, 175, 193, 205, 216, 229, 235, 291, 298, 305, 310, 339, 353, 448, 449, 481, 482, 636, 653], "q = (0, 0, 3/2)": [101, 101, 115, 115, 129, 142, 196, 196, 207, 207, 215, 219, 305, 305, 308, 308, 325, 347, 449, 449, 482, 482, 643, 660]}, "dispersion_cm-1": {"(ζ, 0, 0)": {"ζ = 0": [0, 0, 0, 92, 92, 153, 154, 170, 173, 202, 205, 254, 259, 279, 279, 384, 391, 394, 441, 441, 473, 478, 637, 675], "ζ = 3/8*": [74, 81, 98, 117, 126, 142, 157, 178, 200, 209, 227, 243, 247, 279, 298, 331, 377, 383, 449, 452, 477, 480, 633, 651], "ζ = 3/4*": [84, 92, 106, 123, 128, 152, 163, 182, 202, 204, 214, 230, 259, 291, 306, 318, 342, 417, 448, 452, 473, 485, 625, 649], "ζ = 9/8*": [83, 86, 109, 117, 120, 152, 172, 176, 193, 210, 213, 235, 271, 275, 297, 330, 367, 382, 448, 451, 478, 482, 635, 657], "ζ = 3/2": [65, 66, 107, 110, 148, 151, 161, 173, 183, 188, 210, 214, 214, 228, 282, 408, 411, 442, 453, 470, 472, 475, 570, 613]}, "(ζ, ζ, 0)": {"ζ = 0": [0, 0, 0, 92, 92, 153, 154, 170, 173, 202, 205, 254, 259, 279, 279, 384, 391, 394, 441, 441, 473, 478, 637, 675], "ζ = 1/6*": [59, 72, 79, 106, 116, 146, 157, 181, 187, 202, 219, 249, 257, 278, 305, 342, 348, 409, 448, 450, 475, 479, 635, 659], "ζ = 1/4*": [82, 91, 99, 121, 123, 145, 164, 174, 187, 218, 224, 238, 252, 295, 300, 310, 349, 421, 447, 453, 475, 481, 625, 644], "ζ = 1/3*": [94, 98, 105, 118, 138, 146, 160, 169, 188, 213, 217, 224, 245, 264, 275, 347, 382, 434, 447, 458, 473, 479, 606, 629], "ζ = 1/2": [65, 66, 107, 110, 148, 151, 161, 173, 183, 188, 210, 214, 214, 228, 282, 408, 411, 442, 453, 470, 472, 475, 570, 613]}, "(0, 0, ζ)": {"ζ = 0": [0, 0, 0, 92, 92, 153, 153, 170, 174, 205, 205, 259, 262, 279, 279, 384, 384, 392, 441, 441, 478, 478, 637, 677], "ζ = 3/8*": [37, 37, 49, 98, 98, 155, 155, 165, 177, 208, 208, 256, 268, 279, 279, 376, 376, 388, 443, 443, 478, 478, 637, 675], "ζ = 3/4*": [68, 68, 90, 111, 111, 158, 164, 164, 183, 215, 215, 248, 279, 279, 286, 355, 355, 378, 447, 447, 480, 480, 639, 670], "ζ = 9/8*": [90, 90, 117, 117, 117, 149, 181, 181, 198, 215, 215, 235, 287, 287, 309, 331, 331, 362, 449, 449, 482, 482, 641, 663], "ζ = 3/2": [101, 101, 115, 115, 129, 142, 196, 196, 207, 207, 215, 219, 305, 305, 308, 308, 325, 347, 449, 449, 482, 482, 643, 660]}}, "density_of_states": {"bin_width_cm-1": 40, "percent_of_modes": [0, 3, 12, 11, 11, 12, 8, 5, 4, 5, 4, 15, 2, 0, 1, 6, 2]}, "mean_frequency_cm-1": 287, "mean_frequency_by_element_cm-1": {"Fe": 284, "Sc": 308, "F": 285}, "debye_temperature_of_the_mean_frequency_K": 551, "widest_gap_cm-1": 85, "branch_groups": [{"branches": 22, "range_cm-1": [0, 485], "kinetic_energy_percent": {"F": 74, "Fe": 13, "Sc": 13}}, {"branches": 2, "range_cm-1": [570, 677], "kinetic_energy_percent": {"F": 87}}], "zero_point_energy_meV_per_atom": 53.5, "vibrational_free_energy_meV_per_atom": {"50 K": 53, "100 K": 51, "200 K": 40, "298 K": 20, "600 K": -81, "1000 K": -271}, "vibrational_entropy_J_per_K_mol_atoms": {"50 K": 1.6, "100 K": 6.3, "200 K": 15.8, "298 K": 23.5, "600 K": 39.2, "1000 K": 51.6}, "isochoric_heat_capacity_J_per_K_mol_atoms": {"50 K": 3.8, "100 K": 10.1, "200 K": 17.5, "298 K": 20.8, "600 K": 23.7, "1000 K": 24.5}, "isochoric_specific_heat_at_298_K_J_per_g_K": 0.773, "mean_on_site_force_constant_N_per_m": {"Fe": 337, "Sc": 307, "F": 122}, "rms_displacement_along_one_axis_at_298_K_Å": {"Fe": 0.078, "Sc": 0.079, "F": 0.121}, "rms_displacement_along_one_axis_at_0_K_Å": {"Fe": 0.04, "Sc": 0.042, "F": 0.067}, "rms_displacement_by_axis_at_298_K_Å": {"Fe": {"c": 0.076, "perpendicular to c": 0.079}, "Sc": {"c": 0.077, "perpendicular to c": 0.08}, "F": {"c": 0.124, "perpendicular to c": 0.119}}}, "ground_state": {"method": "r²SCAN+U", "program": "dft", "energy_above_hull_meV_per_atom": 8, "magnetic_order": "antiferromagnetic"}, "notes_on_the_results": {"notes": ["The zone's boundary is listed only where a wave doubles the cell. The softest mode there has 46% of its kinetic energy on F, 31% on Fe and 22% on Sc. F moves furthest.", "The forces are those of its calculated antiferromagnetic order at 0 K."]}, "run_times": {"this_property": ["r²SCAN+U single point (16 atoms, 64 k-points, spin-polarised): 16 s on 4 vCPUs (AMD EPYC).", "r²SCAN+U single point, 42 runs (spin-polarised): from 13 s (16 atoms, 64 k-points) to 34 s (32 atoms, 32 k-points) on 16 vCPUs (AMD EPYC), summing to 15 min.", "PBEsol+U single point (16 atoms, 49 k-points, spin-polarised): 6 s on 4 vCPUs (AMD EPYC).", "PBEsol+U single point (16 atoms, 196 k-points, spin-polarised): 9 s on 16 vCPUs (AMD EPYC).", "PBEsol+U relaxation (16 atoms, 49 k-points, spin-polarised, 8 steps): 9 s on 16 vCPUs (AMD EPYC).", "PBEsol+U single point with band energies, 2 runs (16 atoms, 196 k-points, spin-polarised): 11 s (bands at 47 k-points) and 11 s (bands at 17 k-points) on 16 vCPUs.", "PBEsol+U DFPT permittivity and Born charges with their ground state (16 atoms, 49 k-points, further k-points of its own for the field's response, spin-polarised): 17 s on 16 vCPUs (AMD EPYC).", "phonopy, phonon spectrum and thermal properties from given force constants (8 atoms): 4 s on 4 vCPUs (AMD EPYC).", "phonopy, phonon density of states from given force constants (8 atoms): 2 s on 4 vCPUs (AMD EPYC).", "phonopy, phonon dispersion from given force constants (8 atoms): 2 s on 4 vCPUs (AMD EPYC).", "Together these used 4.4 vCPU-hours."]}}